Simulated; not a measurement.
{"series": "On ZnF₂(110), MCl₄ hands one Cl to one Zn atom, and leaves with one of the surface's halogen atoms", "what_changes": "the central atom M", "about": "These values are gathered from the members' own records, and the series may have further members that aren't given here. A pair of members is compared in the methods that have both. The methods disagree on it if two put it in opposite orders, each by more than any stated margin, and it's otherwise too close to tell if one is within that margin. Signs are counted likewise. A percentage is null where the mean size is within the margin. Agreement between methods doesn't show that they're right.", "quantities": [{"quantity": "the barrier from the lowest earlier minimum on the surface to the saddle, in eV", "methods_and_checks": ["A model of a step in thermal atomic layer etching. Materials and reagents are varied systematically, so this pair needn't be a known or workable etch. A star marks what is bound to the surface. Each gas is the one written molecule, though some would condense or form dimers, as those of Al and Ga do strongly. Plane-wave PAW DFT on slabs in the DFT code, with no zero-point terms. A learned potential proposed the structures, r²SCAN+rVV10 converged them, and any other method is a single point on those. This sort missed our check against the temperatures at which chlorosilanes begin to exchange Cl for F on fluoride powders, which tests only an order. Over 14 cases, the path's highest point over the free reagent in r²SCAN+rVV10 put 16 of 22 like pairs (73%) in the measured order, where the mark was 75% and chance gives 50%. No other reagent or sort of surface was tested. Si(CH₃)₄, which doesn't react, lay above SiCl₄ on 5 of the 5 fluorides that have both values, where the mark was 5 of 6. No single step's measured barrier was found. RPBE has no dispersion term, so can put a state that dispersion binds, as it does a large adsorbed molecule, far too high. The methods' agreement is therefore also counted without it. A search with twice the effort and another seed led DFT to a highest saddle or a product over 0.1 eV lower in 8 of 28 repeated cases (by up to 1.19 eV), and to another sort of outcome in 3. On bare oxides alone, it found a lower one in 4 of 7. "], "members": [{"member": "C", "note": "F* + CCl₄ → Cl* + CFCl₃. C goes to a bridging F that isn't bonded to that Zn atom. On its way CCl₃ is held as a cation, with a Bader charge of +0.8. Its path's highest saddle is another motion's."}, {"member": "Ge", "note": "F* + GeCl₄ → Cl* + GeFCl₃. Ge goes to a bridging F that isn't bonded to that Zn atom. In r²SCAN+rVV10 this path's own products lie 0.3 eV above the saddle. Its own record lists a doubt.", "r²SCAN+rVV10": 0.55, "HSE06-D3(BJ)": 0.54, "rev-vdW-DF2": 0.53, "RPBE": 0.57, "ωB97M-V": 0.56}, {"member": "Si", "note": "F* + SiCl₄ → Cl* + SiFCl₃. Si goes to a bridging F that isn't bonded to that Zn atom.", "r²SCAN+rVV10": 0.66, "HSE06-D3(BJ)": 0.65, "rev-vdW-DF2": 0.61, "RPBE": 0.67, "ωB97M-V": 0.6}, {"member": "Sn", "note": "F* + SnCl₄ → Cl* + SnFCl₃. Sn goes to a bridging F that isn't bonded to that Zn atom. The Sn–F bond is already made at the path's start, and its forming may have a barrier. In r²SCAN+rVV10 this path's own products lie 1.9 eV above the saddle. Its own record lists a doubt.", "r²SCAN+rVV10": 0.2, "HSE06-D3(BJ)": 0.17, "rev-vdW-DF2": 0.15, "RPBE": 0.11, "ωB97M-V": 0.17}, {"member": "Ti", "note": "F* + TiCl₄ → Cl* + TiFCl₃. Ti goes to a bridging F of the same Zn atom. The path's last stretch only trades one F for another, and may not be needed. In r²SCAN+rVV10 this path's own products lie 0.6 eV above the saddle. In r²SCAN+rVV10 another proposed path, which the kept run didn't follow, has a saddle 0.5 eV lower. Its path's highest saddle is another motion's."}], "agreement": {"margin": 0.03, "all methods but RPBE": {"on_each_member's_sign": {"agree": 3, "disagree": 0}, "on_each_pair's_order": {"agree": 3, "disagree": 0}}, "all methods": {"on_each_member's_sign": {"agree": 3, "disagree": 0}, "on_each_pair's_order": {"agree": 3, "disagree": 0}}, "HSE06-D3(BJ) against r²SCAN+rVV10": {"on_each_member's_sign": {"agree": 3, "disagree": 0}, "on_each_pair's_order": {"agree": 3, "disagree": 0}, "mean_difference": -0.0167, "mean_absolute_difference_as_percent_of_the_mean_size": 3.5, "mean_absolute_difference_in_changes_between_members_as_percent_of_their_mean_size": 4.3}, "rev-vdW-DF2 against r²SCAN+rVV10": {"on_each_member's_sign": {"agree": 3, "disagree": 0}, "on_each_pair's_order": {"agree": 3, "disagree": 0}, "mean_difference": -0.04, "mean_absolute_difference_as_percent_of_the_mean_size": 8.5, "mean_absolute_difference_in_changes_between_members_as_percent_of_their_mean_size": 6.5}, "ωB97M-V against r²SCAN+rVV10": {"on_each_member's_sign": {"agree": 3, "disagree": 0}, "on_each_pair's_order": {"agree": 3, "disagree": 0}, "mean_difference": -0.0267, "mean_absolute_difference_as_percent_of_the_mean_size": 7.1, "mean_absolute_difference_in_changes_between_members_as_percent_of_their_mean_size": 15.2}, "RPBE against r²SCAN+rVV10": {"on_each_member's_sign": {"agree": 3, "disagree": 0}, "on_each_pair's_order": {"agree": 3, "disagree": 0}, "mean_difference": -0.02, "mean_absolute_difference_as_percent_of_the_mean_size": 8.5, "mean_absolute_difference_in_changes_between_members_as_percent_of_their_mean_size": 23.9}}}, {"quantity": "the largest rise on the whole way from the reactants to the products, any desorption included, in eV", "methods_and_checks": ["A model of a step in thermal atomic layer etching. Materials and reagents are varied systematically, so this pair needn't be a known or workable etch. A star marks what is bound to the surface. Each gas is the one written molecule, though some would condense or form dimers, as those of Al and Ga do strongly. Plane-wave PAW DFT on slabs in the DFT code, with no zero-point terms. A learned potential proposed the structures, r²SCAN+rVV10 converged them, and any other method is a single point on those. This sort missed our check against the temperatures at which chlorosilanes begin to exchange Cl for F on fluoride powders, which tests only an order. Over 14 cases, the path's highest point over the free reagent in r²SCAN+rVV10 put 16 of 22 like pairs (73%) in the measured order, where the mark was 75% and chance gives 50%. No other reagent or sort of surface was tested. Si(CH₃)₄, which doesn't react, lay above SiCl₄ on 5 of the 5 fluorides that have both values, where the mark was 5 of 6. No single step's measured barrier was found. RPBE has no dispersion term, so can put a state that dispersion binds, as it does a large adsorbed molecule, far too high. The methods' agreement is therefore also counted without it. A search with twice the effort and another seed led DFT to a highest saddle or a product over 0.1 eV lower in 8 of 28 repeated cases (by up to 1.19 eV), and to another sort of outcome in 3. On bare oxides alone, it found a lower one in 4 of 7. "], "members": [{"member": "C", "note": "F* + CCl₄ → Cl* + CFCl₃. C goes to a bridging F that isn't bonded to that Zn atom. On its way CCl₃ is held as a cation, with a Bader charge of +0.8. Its path's highest saddle is another motion's."}, {"member": "Ge", "note": "F* + GeCl₄ → Cl* + GeFCl₃. Ge goes to a bridging F that isn't bonded to that Zn atom. In r²SCAN+rVV10 this path's own products lie 0.3 eV above the saddle. In r²SCAN+rVV10 it is the leaving molecule's desorption (with any later settling of the surface), after the exchange, from the most strongly bound state that a separate search found, into which no path was calculated. Along the path alone it's 0.85 eV. Its own record lists a doubt.", "r²SCAN+rVV10": 1.0, "HSE06-D3(BJ)": 0.89, "rev-vdW-DF2": 0.72, "RPBE": 0.92, "ωB97M-V": 0.93}, {"member": "Si", "note": "F* + SiCl₄ → Cl* + SiFCl₃. Si goes to a bridging F that isn't bonded to that Zn atom. In r²SCAN+rVV10 it is the leaving molecule's desorption (with any later settling of the surface), after the exchange, from the most strongly bound state that a separate search found, into which no path was calculated. Along the path alone it's 0.66 eV.", "r²SCAN+rVV10": 0.89, "HSE06-D3(BJ)": 0.85, "rev-vdW-DF2": 0.61, "RPBE": 1.04, "ωB97M-V": 0.79}, {"member": "Sn", "note": "F* + SnCl₄ → Cl* + SnFCl₃. Sn goes to a bridging F that isn't bonded to that Zn atom. The Sn–F bond is already made at the path's start, and its forming may have a barrier. In r²SCAN+rVV10 this path's own products lie 1.9 eV above the saddle. Its path ends far above the lowest product."}, {"member": "Ti", "note": "F* + TiCl₄ → Cl* + TiFCl₃. Ti goes to a bridging F of the same Zn atom. The path's last stretch only trades one F for another, and may not be needed. In r²SCAN+rVV10 this path's own products lie 0.6 eV above the saddle. In r²SCAN+rVV10 another proposed path, which the kept run didn't follow, has a saddle 0.5 eV lower. Its own record lists a doubt.", "r²SCAN+rVV10": 1.82, "HSE06-D3(BJ)": 1.58, "rev-vdW-DF2": 1.24, "RPBE": 1.6, "ωB97M-V": 1.73}], "agreement": {"margin": 0.03, "all methods but RPBE": {"on_each_member's_sign": {"agree": 3, "disagree": 0}, "on_each_pair's_order": {"agree": 3, "disagree": 0}}, "all methods": {"on_each_member's_sign": {"agree": 3, "disagree": 0}, "on_each_pair's_order": {"agree": 2, "disagree": 1}}, "HSE06-D3(BJ) against r²SCAN+rVV10": {"on_each_member's_sign": {"agree": 3, "disagree": 0}, "on_each_pair's_order": {"agree": 3, "disagree": 0}, "mean_difference": -0.13, "mean_absolute_difference_as_percent_of_the_mean_size": 10.5, "mean_absolute_difference_in_changes_between_members_as_percent_of_their_mean_size": 21.5}, "rev-vdW-DF2 against r²SCAN+rVV10": {"on_each_member's_sign": {"agree": 3, "disagree": 0}, "on_each_pair's_order": {"agree": 3, "disagree": 0}, "mean_difference": -0.38, "mean_absolute_difference_as_percent_of_the_mean_size": 30.7, "mean_absolute_difference_in_changes_between_members_as_percent_of_their_mean_size": 32.3}, "ωB97M-V against r²SCAN+rVV10": {"on_each_member's_sign": {"agree": 3, "disagree": 0}, "on_each_pair's_order": {"agree": 3, "disagree": 0}, "mean_difference": -0.0867, "mean_absolute_difference_as_percent_of_the_mean_size": 7.0, "mean_absolute_difference_in_changes_between_members_as_percent_of_their_mean_size": 3.2}, "RPBE against r²SCAN+rVV10": {"on_each_member's_sign": {"agree": 3, "disagree": 0}, "on_each_pair's_order": {"agree": 2, "disagree": 1}, "mean_difference": -0.05, "mean_absolute_difference_as_percent_of_the_mean_size": 12.1, "mean_absolute_difference_in_changes_between_members_as_percent_of_their_mean_size": 39.8}}}, {"quantity": "the saddle's energy from the gas, in eV", "methods_and_checks": ["A model of a step in thermal atomic layer etching. Materials and reagents are varied systematically, so this pair needn't be a known or workable etch. A star marks what is bound to the surface. Each gas is the one written molecule, though some would condense or form dimers, as those of Al and Ga do strongly. Plane-wave PAW DFT on slabs in the DFT code, with no zero-point terms. A learned potential proposed the structures, r²SCAN+rVV10 converged them, and any other method is a single point on those. This sort missed our check against the temperatures at which chlorosilanes begin to exchange Cl for F on fluoride powders, which tests only an order. Over 14 cases, the path's highest point over the free reagent in r²SCAN+rVV10 put 16 of 22 like pairs (73%) in the measured order, where the mark was 75% and chance gives 50%. No other reagent or sort of surface was tested. Si(CH₃)₄, which doesn't react, lay above SiCl₄ on 5 of the 5 fluorides that have both values, where the mark was 5 of 6. No single step's measured barrier was found. RPBE has no dispersion term, so can put a state that dispersion binds, as it does a large adsorbed molecule, far too high. The methods' agreement is therefore also counted without it. A search with twice the effort and another seed led DFT to a highest saddle or a product over 0.1 eV lower in 8 of 28 repeated cases (by up to 1.19 eV), and to another sort of outcome in 3. On bare oxides alone, it found a lower one in 4 of 7. "], "members": [{"member": "C", "note": "F* + CCl₄ → Cl* + CFCl₃. C goes to a bridging F that isn't bonded to that Zn atom. On its way CCl₃ is held as a cation, with a Bader charge of +0.8. Its path's highest saddle is another motion's."}, {"member": "Ge", "note": "F* + GeCl₄ → Cl* + GeFCl₃. Ge goes to a bridging F that isn't bonded to that Zn atom. In r²SCAN+rVV10 this path's own products lie 0.3 eV above the saddle. Its own record lists a doubt.", "r²SCAN+rVV10": -0.33, "HSE06-D3(BJ)": -0.25, "rev-vdW-DF2": -0.11, "RPBE": 0.92, "ωB97M-V": -0.24}, {"member": "Si", "note": "F* + SiCl₄ → Cl* + SiFCl₃. Si goes to a bridging F that isn't bonded to that Zn atom.", "r²SCAN+rVV10": -0.17, "HSE06-D3(BJ)": -0.11, "rev-vdW-DF2": 0.0, "RPBE": 1.04, "ωB97M-V": -0.16}, {"member": "Sn", "note": "F* + SnCl₄ → Cl* + SnFCl₃. Sn goes to a bridging F that isn't bonded to that Zn atom. The Sn–F bond is already made at the path's start, and its forming may have a barrier. In r²SCAN+rVV10 this path's own products lie 1.9 eV above the saddle. Its own record lists a doubt.", "r²SCAN+rVV10": -1.28, "HSE06-D3(BJ)": -1.03, "rev-vdW-DF2": -0.82, "RPBE": 0.54, "ωB97M-V": -1.16}, {"member": "Ti", "note": "F* + TiCl₄ → Cl* + TiFCl₃. Ti goes to a bridging F of the same Zn atom. The path's last stretch only trades one F for another, and may not be needed. In r²SCAN+rVV10 this path's own products lie 0.6 eV above the saddle. In r²SCAN+rVV10 another proposed path, which the kept run didn't follow, has a saddle 0.5 eV lower. Its path's highest saddle is another motion's."}], "agreement": {"margin": 0.03, "all methods but RPBE": {"on_each_member's_sign": {"agree": 2, "disagree": 0, "too_close_to_tell": 1}, "on_each_pair's_order": {"agree": 3, "disagree": 0}}, "all methods": {"on_each_member's_sign": {"agree": 0, "disagree": 3}, "on_each_pair's_order": {"agree": 3, "disagree": 0}}, "HSE06-D3(BJ) against r²SCAN+rVV10": {"on_each_member's_sign": {"agree": 3, "disagree": 0}, "on_each_pair's_order": {"agree": 3, "disagree": 0}, "mean_difference": 0.13, "mean_absolute_difference_as_percent_of_the_mean_size": 21.9, "mean_absolute_difference_in_changes_between_members_as_percent_of_their_mean_size": 17.1}, "rev-vdW-DF2 against r²SCAN+rVV10": {"on_each_member's_sign": {"agree": 2, "disagree": 0, "too_close_to_tell": 1}, "on_each_pair's_order": {"agree": 3, "disagree": 0}, "mean_difference": 0.283, "mean_absolute_difference_as_percent_of_the_mean_size": 47.8, "mean_absolute_difference_in_changes_between_members_as_percent_of_their_mean_size": 26.1}, "ωB97M-V against r²SCAN+rVV10": {"on_each_member's_sign": {"agree": 3, "disagree": 0}, "on_each_pair's_order": {"agree": 3, "disagree": 0}, "mean_difference": 0.0733, "mean_absolute_difference_as_percent_of_the_mean_size": 12.4, "mean_absolute_difference_in_changes_between_members_as_percent_of_their_mean_size": 9.9}, "RPBE against r²SCAN+rVV10": {"on_each_member's_sign": {"agree": 0, "disagree": 3}, "on_each_pair's_order": {"agree": 3, "disagree": 0}, "mean_difference": 1.43, "mean_absolute_difference_as_percent_of_the_mean_size": 240.4, "mean_absolute_difference_in_changes_between_members_as_percent_of_their_mean_size": 55.0}}}, {"quantity": "the adsorption energy, in eV", "methods_and_checks": ["A model of a step in thermal atomic layer etching. Materials and reagents are varied systematically, so this pair needn't be a known or workable etch. A star marks what is bound to the surface. Each gas is the one written molecule, though some would condense or form dimers, as those of Al and Ga do strongly. Plane-wave PAW DFT on slabs in the DFT code, with no zero-point terms. A learned potential proposed the structures, r²SCAN+rVV10 converged them, and any other method is a single point on those. This sort missed our check against the temperatures at which chlorosilanes begin to exchange Cl for F on fluoride powders, which tests only an order. Over 14 cases, the path's highest point over the free reagent in r²SCAN+rVV10 put 16 of 22 like pairs (73%) in the measured order, where the mark was 75% and chance gives 50%. No other reagent or sort of surface was tested. Si(CH₃)₄, which doesn't react, lay above SiCl₄ on 5 of the 5 fluorides that have both values, where the mark was 5 of 6. No single step's measured barrier was found. RPBE has no dispersion term, so can put a state that dispersion binds, as it does a large adsorbed molecule, far too high. The methods' agreement is therefore also counted without it. A search with twice the effort and another seed led DFT to a highest saddle or a product over 0.1 eV lower in 8 of 28 repeated cases (by up to 1.19 eV), and to another sort of outcome in 3. On bare oxides alone, it found a lower one in 4 of 7. "], "members": [{"member": "C", "note": "F* + CCl₄ → Cl* + CFCl₃. Its own record lists a doubt.", "r²SCAN+rVV10": -0.81, "HSE06-D3(BJ)": -0.67, "rev-vdW-DF2": -0.57, "RPBE": 0.4}, {"member": "Ge", "note": "F* + GeCl₄ → Cl* + GeFCl₃. Its own record lists a doubt.", "r²SCAN+rVV10": -0.88, "HSE06-D3(BJ)": -0.79, "rev-vdW-DF2": -0.64, "RPBE": 0.36, "ωB97M-V": -0.79}, {"member": "Si", "note": "F* + SiCl₄ → Cl* + SiFCl₃.", "r²SCAN+rVV10": -0.83, "HSE06-D3(BJ)": -0.76, "rev-vdW-DF2": -0.61, "RPBE": 0.37, "ωB97M-V": -0.76}, {"member": "Sn", "note": "F* + SnCl₄ → Cl* + SnFCl₃. The gas is bound as an adduct, by its Sn to the surface's F. Its own record lists a doubt.", "r²SCAN+rVV10": -1.48, "HSE06-D3(BJ)": -1.21, "rev-vdW-DF2": -0.97, "RPBE": 0.43, "ωB97M-V": -1.33}, {"member": "Ti", "note": "F* + TiCl₄ → Cl* + TiFCl₃. The gas is bound as an adduct, by its Ti to the surface's F. Its own record lists a doubt.", "r²SCAN+rVV10": -1.55, "HSE06-D3(BJ)": -1.44, "rev-vdW-DF2": -1.15, "RPBE": 0.17, "ωB97M-V": -1.55}], "agreement": {"margin": 0.03, "all methods but RPBE": {"on_each_member's_sign": {"agree": 5, "disagree": 0}, "on_each_pair's_order": {"agree": 8, "disagree": 0, "too_close_to_tell": 2}}, "all methods": {"on_each_member's_sign": {"agree": 0, "disagree": 5}, "on_each_pair's_order": {"agree": 5, "disagree": 2, "too_close_to_tell": 3}}, "HSE06-D3(BJ) against r²SCAN+rVV10": {"on_each_member's_sign": {"agree": 5, "disagree": 0}, "on_each_pair's_order": {"agree": 8, "disagree": 0, "too_close_to_tell": 2}, "mean_difference": 0.136, "mean_absolute_difference_as_percent_of_the_mean_size": 12.3, "mean_absolute_difference_in_changes_between_members_as_percent_of_their_mean_size": 21.1}, "rev-vdW-DF2 against r²SCAN+rVV10": {"on_each_member's_sign": {"agree": 5, "disagree": 0}, "on_each_pair's_order": {"agree": 8, "disagree": 0, "too_close_to_tell": 2}, "mean_difference": 0.322, "mean_absolute_difference_as_percent_of_the_mean_size": 29.0, "mean_absolute_difference_in_changes_between_members_as_percent_of_their_mean_size": 34.7}, "ωB97M-V against r²SCAN+rVV10": {"on_each_member's_sign": {"agree": 4, "disagree": 0}, "on_each_pair's_order": {"agree": 5, "disagree": 0, "too_close_to_tell": 1}, "mean_difference": 0.0775, "mean_absolute_difference_as_percent_of_the_mean_size": 6.5, "mean_absolute_difference_in_changes_between_members_as_percent_of_their_mean_size": 17.0}, "RPBE against r²SCAN+rVV10": {"on_each_member's_sign": {"agree": 0, "disagree": 5}, "on_each_pair's_order": {"agree": 5, "disagree": 2, "too_close_to_tell": 3}, "mean_difference": 1.46, "mean_absolute_difference_as_percent_of_the_mean_size": 131.2, "mean_absolute_difference_in_changes_between_members_as_percent_of_their_mean_size": 90.6}}}, {"quantity": "the reaction energy, in eV", "methods_and_checks": ["A model of a step in thermal atomic layer etching. Materials and reagents are varied systematically, so this pair needn't be a known or workable etch. A star marks what is bound to the surface. Each gas is the one written molecule, though some would condense or form dimers, as those of Al and Ga do strongly. Plane-wave PAW DFT on slabs in the DFT code, with no zero-point terms. A learned potential proposed the structures, r²SCAN+rVV10 converged them, and any other method is a single point on those. This sort missed our check against the temperatures at which chlorosilanes begin to exchange Cl for F on fluoride powders, which tests only an order. Over 14 cases, the path's highest point over the free reagent in r²SCAN+rVV10 put 16 of 22 like pairs (73%) in the measured order, where the mark was 75% and chance gives 50%. No other reagent or sort of surface was tested. Si(CH₃)₄, which doesn't react, lay above SiCl₄ on 5 of the 5 fluorides that have both values, where the mark was 5 of 6. No single step's measured barrier was found. RPBE has no dispersion term, so can put a state that dispersion binds, as it does a large adsorbed molecule, far too high. The methods' agreement is therefore also counted without it. A search with twice the effort and another seed led DFT to a highest saddle or a product over 0.1 eV lower in 8 of 28 repeated cases (by up to 1.19 eV), and to another sort of outcome in 3. On bare oxides alone, it found a lower one in 4 of 7. "], "members": [{"member": "C", "note": "F* + CCl₄ → Cl* + CFCl₃. Its own record lists a doubt.", "r²SCAN+rVV10": -0.52, "HSE06-D3(BJ)": -0.48, "rev-vdW-DF2": -0.45, "RPBE": -0.3}, {"member": "Ge", "note": "F* + GeCl₄ → Cl* + GeFCl₃. The surface after is in the lowest form that was found with the ligand on that atom, and not the path's own. Its own record lists a doubt.", "r²SCAN+rVV10": -0.18, "rev-vdW-DF2": -0.17, "RPBE": 0.01, "HSE06-D3(BJ)": -0.13, "ωB97M-V": -0.19}, {"member": "Si", "note": "F* + SiCl₄ → Cl* + SiFCl₃.", "r²SCAN+rVV10": -0.8, "HSE06-D3(BJ)": -0.73, "rev-vdW-DF2": -0.77, "RPBE": -0.54, "ωB97M-V": -0.81}, {"member": "Sn", "note": "F* + SnCl₄ → Cl* + SnFCl₃. The surface after is in the lowest form that was found with the ligand on that atom, and not the path's own. Its own record lists a doubt.", "r²SCAN+rVV10": 0.07, "rev-vdW-DF2": 0.04, "RPBE": 0.22, "HSE06-D3(BJ)": 0.13, "ωB97M-V": 0.07}, {"member": "Ti", "note": "F* + TiCl₄ → Cl* + TiFCl₃. The surface after is in the lowest form that was found with the ligand on that atom, and not the path's own. Its own record lists a doubt.", "r²SCAN+rVV10": -0.47, "rev-vdW-DF2": -0.49, "RPBE": -0.33, "HSE06-D3(BJ)": -0.44, "ωB97M-V": -0.53}], "agreement": {"margin": 0.03, "all methods but RPBE": {"on_each_member's_sign": {"agree": 5, "disagree": 0}, "on_each_pair's_order": {"agree": 9, "disagree": 1}}, "all methods": {"on_each_member's_sign": {"agree": 4, "disagree": 0, "too_close_to_tell": 1}, "on_each_pair's_order": {"agree": 9, "disagree": 1}}, "HSE06-D3(BJ) against r²SCAN+rVV10": {"on_each_member's_sign": {"agree": 5, "disagree": 0}, "on_each_pair's_order": {"agree": 10, "disagree": 0}, "mean_difference": 0.05, "mean_absolute_difference_as_percent_of_the_mean_size": 12.3, "mean_absolute_difference_in_changes_between_members_as_percent_of_their_mean_size": 4.8}, "rev-vdW-DF2 against r²SCAN+rVV10": {"on_each_member's_sign": {"agree": 5, "disagree": 0}, "on_each_pair's_order": {"agree": 9, "disagree": 1}, "mean_difference": 0.012, "mean_absolute_difference_as_percent_of_the_mean_size": 7.8, "mean_absolute_difference_in_changes_between_members_as_percent_of_their_mean_size": 12.0}, "ωB97M-V against r²SCAN+rVV10": {"on_each_member's_sign": {"agree": 4, "disagree": 0}, "on_each_pair's_order": {"agree": 6, "disagree": 0}, "mean_difference": -0.02, "mean_absolute_difference_as_percent_of_the_mean_size": 5.3, "mean_absolute_difference_in_changes_between_members_as_percent_of_their_mean_size": 6.2}, "RPBE against r²SCAN+rVV10": {"on_each_member's_sign": {"agree": 4, "disagree": 0, "too_close_to_tell": 1}, "on_each_pair's_order": {"agree": 9, "disagree": 0, "too_close_to_tell": 1}, "mean_difference": 0.192, "mean_absolute_difference_as_percent_of_the_mean_size": 47.1, "mean_absolute_difference_in_changes_between_members_as_percent_of_their_mean_size": 14.9}}}]}